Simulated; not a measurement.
{"formula": "ScMg2Pt3", "space_group": "P4/mmm", "property": "relaxed structure and formation energy", "method": {"name": "r²SCAN", "program": "our DFT code", "known_error": "On alloys and other crystals with few anions or none in our tests, it missed measured formation enthalpies by 0.05 eV per atom and volumes by 1.5% on average. Its competing phases and elements may have used any of our builds. Put on one zero, their energies agreed within 0.13 meV per atom in nine of ten, but about one magnetic run in fifty ended in another state."}, "notes": ["A learned potential took the relaxation's first steps, and DFT finished it. No distortion of lower symmetry was looked for, except any that an order of spins or orbitals brings, so the crystal may be unstable against one.", "The values with spin–orbit coupling rest on a further run, with no atom moved. All the others leave it out. In our tests on six compounds, our DFT code and VASP differed by 0.01 eV per atom on average in the coupling's effect on the formation energy.", "The hull is built from a list of measured and predicted phases of these elements, in the same method. Most of those were relaxed by a learned potential and then loosely by DFT, which in a few left the potential's cell as it was.", "In our tests the cohesive energies of 22 transition metals missed by 0.4 eV per atom on average, and a compound carries its elements' errors in proportion.", "The states at the Fermi level are averaged over about 0.1 eV.", "A label such as Pt1 counts that element's sites, in the structure's order.", "The formation energy is relative to hcp Sc (ferromagnetic in r²SCAN, unlike the real metal; the moments lower that metal by about 40 meV per Sc atom), hcp Mg and fcc Pt.", "Our list of phases has no other structure of this formula, so none was compared."], "values": {"formation_energy_eV_per_atom": -1.057, "energy_above_hull_meV_per_atom": 7, "cohesive_energy_eV_per_atom": 5.14, "band_gap_eV": 0.0, "states_at_fermi_level_per_eV_per_atom": 0.29, "unenhanced_sommerfeld_coefficient_mJ_per_K2_per_mol_of_atoms": 0.68, "density_g_per_cm3": 11.55, "volume_Å3_per_atom": 16.27, "magnetic_order": "none", "formation_energy_with_spin_orbit_eV_per_atom": -1.022, "band_gap_with_spin_orbit_eV": 0.0, "states_at_fermi_level_with_spin_orbit_per_eV_per_atom": 0.28, "dimensions_of_bonding": 3, "is_polar": false, "nearest_neighbours_Å": {"Mg–Pt": 2.74, "Sc–Pt": 2.79}, "neighbours": {"Sc": "8 Pt at 2.79 Å, 2 Mg at 3.04 Å and 4 Sc at 3.30 Å", "Mg": "8 Pt (4 at 2.74 and 4 at 2.79 Å), 1 Mg at 2.86 Å and 1 Sc at 3.04 Å", "Pt1": "8 Mg at 2.74 Å and 2 Pt at 2.95 Å", "Pt2": "4 Mg at 2.79 Å, 4 Sc at 2.79 Å and 2 Pt at 2.95 and 3.04 Å"}, "lowest_mixture_of_other_formulas": [{"formula": "ScMg5Pt6", "space_group": "Cmmm", "share_of_atoms": 0.5, "formation_energy_eV_per_atom": -0.988, "structure_is_from": "Alexandria"}, {"formula": "ScMgPt2", "space_group": "P4/mmm", "share_of_atoms": 0.5, "formation_energy_eV_per_atom": -1.14, "structure_is_from": "OQMD"}], "energy_above_that_mixture_meV_per_atom": 7}, "structure": {"cell": {"a": 3.303, "c": 8.947}, "sites": [["Sc", "1a", 0, 0, 0], ["Mg", "2g", 0, 0, 0.34], ["Pt", "1d", 0.5, 0.5, 0.5], ["Pt", "2h", 0.5, 0.5, 0.1702]], "relaxed_in": "r²SCAN", "before_relaxation": {"source": "a calculated one from the Alexandria database", "space_group": "P4/mmm", "cell": {"a": 3.303, "c": 9.127}, "sites": [["Sc", "1a", 0, 0, 0], ["Mg", "2g", 0, 0, 0.3397], ["Pt", "1d", 0.5, 0.5, 0.5], ["Pt", "2h", 0.5, 0.5, 0.1698]]}}, "notes_on_the_results": {"notes": ["The relaxed crystal is itself among the listed phases, one from OQMD.", "No lower state came from starting with parallel spins."]}, "run_times": {"relaxation_and_ground_state": ["The learned potential PET-MAD, first guess at the structure, which DFT may not use (6 atoms): 15 s on 4 vCPUs (AMD EPYC).", "Our DFT code, r²SCAN single point, 5 runs (6 atoms): from 8 s (100 k-points, spin-polarised) to 13 s (324 k-points, spin-polarised, light settings) on 4 vCPUs (AMD EPYC), summing to 54 s.", "Our DFT code, r²SCAN relaxation (6 atoms, 384 k-points, 5 steps): 12 s on 4 vCPUs (AMD EPYC).", "Our DFT code, r²SCAN single point with band energies (6 atoms, 432 k-points, bands at 205 k-points): 15 s on 4 vCPUs (AMD EPYC).", "Our DFT code, r²SCAN single point with density of states (6 atoms, 216 k-points, 1,728-point k-mesh for the density of states): 14 s on 4 vCPUs (AMD EPYC).", "Our DFT code, r²SCAN+SOC single point with density of states (6 atoms, 216 k-points, 1,728-point k-mesh for the density of states): 13 s on 16 vCPUs (AMD EPYC).", "Together these used 11 vCPU-minutes."]}}